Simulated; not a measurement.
{"formula": "MnFeAlSi", "space_group": "Pmmm", "property": "plasma frequency and Fermi velocity", "method": {"name": "r²SCAN", "program": "The DFT code and BoltzTraP2 26.3.1", "known_error": "In our tests on 28 metals, its plasma frequencies missed the measured ones by 13% in the median and were mostly too high, most of all in the magnets Fe and FeSn, at 1.7 and 2.6 times the measured."}, "notes": ["BoltzTraP2 interpolated the bands from 343 irreducible k-points. The sums over the Fermi surface are at 300 K, without spin–orbit coupling. The plasma frequency is Drude's, unscreened. All electrons are taken to have one mean free path λ, which isn't calculated. Correlations that make electrons heavier are left out.", "These are the figures of the magnetic order that is given, and can change much with that order.", "The remaining notes are on the crystal's structure and ground state.", "r²SCAN puts the magnetic metals Cr, Fe and Co too low in energy beside many of their compounds, so one that has been made can seem unstable, most of all where that element is among its competing phases.", "r²SCAN can give a metal moments that are too large, or that the real one lacks, and can choose the wrong order."], "caution": "The crystal's structure or ground state is in some doubt; see the notes after the results.", "structure": {"cell": {"a": 3.629, "b": 3.634, "c": 3.74}, "sites": [["Mn", "1a", 0, 0, 0], ["Fe", "1g", 0, 0.5, 0.5], ["Al", "1d", 0.5, 0, 0.5], ["Si", "1f", 0.5, 0.5, 0]], "relaxed_in": "r²SCAN", "starting_structure": "a calculated one from the Alexandria database"}, "values": {"plasma_frequency_eV": 3.24, "rms_fermi_velocity_1e5_m_per_s": 4.0, "resistivity_times_mean_free_path_1e-16_ohm_m2": 19.6, "lowest_plasma_frequency_eV": 2.95, "highest_plasma_frequency_eV": 3.52, "resistivity_times_mean_free_path_along_best_axis_1e-16_ohm_m2": 15.9, "resistivity_times_mean_free_path_along_worst_axis_1e-16_ohm_m2": 24.7}, "ground_state": {"method": "r²SCAN", "program": "dft", "energy_above_hull_meV_per_atom": 46, "magnetic_order": "antiferromagnetic"}, "notes_on_the_results": {"notes": ["The plasma frequency is 3.52 eV along c, 3.21 along b and 2.95 along a, with a root mean square of 3.24. On their own k-mesh, these sums have 0.31 states per eV and atom at the Fermi level.", "The resistivity times λ is 15.9 × 10⁻¹⁶ Ω m² along c, 20.0 along b and 24.7 along a, with a harmonic mean of 19.6.", "The remaining notes are on the crystal's structure and ground state.", "The crystal's relaxation moved far from the starting structure."]}, "run_times": {"this_property": ["r²SCAN single point with band energies, 3 runs (8 atoms, 2,288 k-points, spin-polarised): from 9 s (bands at 150 k-points) to 15 s (bands at 343 k-points) on 16 vCPUs, summing to 33 s.", "BoltzTraP2, band interpolation and Boltzmann transport, 2 runs (8 atoms, 10 bands): 4 s (150 irreducible k-points) and 5 s (343 irreducible k-points) on 4 vCPUs (Intel Xeon).", "Together these used 9.4 vCPU-minutes."]}}